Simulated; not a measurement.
{"formula": "C14H10CdN6Zn", "space_group": "Cccm", "property": "band gap under pressure", "method": {"name": "r²SCAN+rVV10, from cells of slightly less and more volume with the shape and atoms relaxed, at 0 K", "program": "dft", "known_error": "In our tests of r²SCAN on nine mostly stiff crystals without moments, the gap's dE/d ln V was on average 1.0 eV from the measured one and its dE/dP 7 meV per GPa, though a soft crystal's error per GPa can be many times that."}, "notes": ["The remaining notes are on the crystal's structure and ground state.", "The gap in r²SCAN+rVV10 is typically 20 to 30% too narrow, by our tests."], "caution": "Some of these results are doubtful; see the notes after them.", "structure": {"cell": {"a": 9.053, "b": 13.621, "c": 14.221}, "sites": [["Cd", "4e", 0.25, 0.25, 0], ["Zn", "4a", 0, 0, 0.25], ["C", "8l", 0.2698, 0.6051, 0], ["C", "16m", 0.056, 0.3365, 0.4191], ["C", "16m", 0.1195, 0.0871, 0.1678], ["C", "16m", 0.1975, 0.3752, 0.416], ["N", "8l", 0.0135, 0.3173, 0], ["N", "16m", 0.1805, 0.1405, 0.1178], ["H", "8l", 0.1192, 0.9248, 0], ["H", "16m", 0.0049, 0.3195, 0.1446], ["H", "16m", 0.2494, 0.3889, 0.3487]], "relaxed_in": "r²SCAN+rVV10", "starting_structure": "a measured one from the Crystallography Open Database"}, "values": {"gap_slope_with_pressure_meV_per_GPa": -180, "gap_slope_with_log_volume_eV": 3.07, "least_direct_gap_slope_with_log_volume_eV": 2.51, "hydrostatic_bulk_modulus_GPa": 17.1}, "ground_state": {"method": "r²SCAN+rVV10", "program": "dft", "energy_above_hull_meV_per_atom": 254, "band_gap_eV": 4.28, "magnetic_order": "none"}, "notes_on_the_results": {"notes": ["With 2% less and more volume (steps of 0.02 in ln V), and the shape and atoms relaxed, the pressure changes by +0.37 and −0.32 GPa, which is a bulk modulus of 17.1 GPa. Each 1% of volume changes a by 0.74%, b by −0.08% and c by 0.34%.", "The r²SCAN+rVV10 gap changes by −65 meV when squeezed and by +58 meV when stretched, so dE/d ln V is 3.07 eV and dE/dP is −179.8 meV per GPa.", "The least direct gap changes by −54 meV when squeezed and by +46 meV when stretched, so its dE/d ln V is 2.51 eV and its dE/dP is −146.8 meV per GPa.", "Its elastic constants didn't settle whether the structure is mechanically stable, and these results are for it with its symmetry kept.", "The remaining notes are on the crystal's structure and ground state.", "Its volume ends 5% smaller than in the measured structure from which it began."]}, "run_times": {"this_property": ["r²SCAN+rVV10 relaxation in a fixed cell, 8 runs (64 atoms, 48 k-points): from 34 s (5 steps) to 76 s (7 steps) on 16 vCPUs (AMD EPYC), summing to 6.3 min.", "r²SCAN+rVV10 single point with band energies, 3 runs (64 atoms, 16 k-points, bands at 31 k-points): 20 to 23 s each on 16 vCPUs (AMD EPYC), summing to 64 s.", "Together these used 2.0 vCPU-hours."]}}